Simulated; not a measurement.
{"formula": "SrH2", "space_group": "Pnma", "property": "relaxed structure and ground state", "method": {"name": "vdW-DF-cx", "program": "VASP 6.6.1", "in_general": "The crystal is relaxed with density functional theory in VASP, a plane-wave PAW code, using vdW-DF-cx, a nonlocal van der Waals functional, with spin. DFT starts from a learned potential's guess (PET-MAD or PET-OMat) where that lies near the starting structure, and from the starting structure too where the guess goes far. A few collinear magnetic orders are tried wherever a moment survives, and the relaxation keeps the starting symmetry unless such an order lowers it. All this is at 0 K, for perfectly ordered crystals, without zero-point energy, spin–orbit coupling or a Hubbard U. VASP gives the energies, forces and stresses, and our own optimiser moves the atoms and the cell, with the stress corrected for the finite cutoff."}, "values": {"volume_Å3_per_atom": 14.48, "density_g_per_cm3": 3.43, "formation_energy_eV_per_atom": -0.624, "band_gap_eV": 3.1, "least_direct_gap_eV": 3.85, "magnetic_order": "none"}, "structure": {"cell": {"a": 6.279, "b": 3.821, "c": 7.243}, "sites": [["Sr", "4c", 0.2397, 0.25, 0.1115], ["H", "4c", 0.3538, 0.25, 0.428], ["H", "4c", 0.4734, 0.25, 0.8195]], "relaxed_in": "vdW-DF-cx", "starting_structure": "a measured one, of the deuterated compound, from the Crystallography Open Database", "before_relaxation": {"space_group": "Pnma", "cell": {"a": 6.361, "b": 3.857, "c": 7.303}, "sites": [["Sr", "4c", 0.2393, 0.25, 0.1105], ["H", "4c", 0.37, 0.25, 0.42], ["H", "4c", 0.45, 0.25, 0.83]]}}, "measured": ["Measured at 293 K: a = 6.361 Å, b = 3.857 Å and c = 7.303 Å (European Journal of Solid State and Inorganic Chemistry 33, 453, 1996; COD 4030810). That crystal had deuterium in place of hydrogen. The relaxed volume is 3.0% smaller. In the measured cell, the relaxed fractional coordinates put every atom but H within 0.01 Å of its measured place, and every H within 0.17 Å."], "notes_on_the_results": {"notes": ["Relaxed SrH₂: space group Pnma, 12 atoms in the primitive cell, 14.48 Å³ per atom, 3.43 g/cm³", "Neighbours: Sr has 9 H at 2.40 to 2.78 Å. H1 has 4 Sr (3 at 2.40 and 1 at 2.44 Å). H2 has 5 Sr (1 at 2.57, 2 at 2.67 and 2 at 2.78 Å). The shortest Sr–Sr distance is 3.73 Å.", "DFT ends in this structure both from the starting structure and from a learned potential's guess.", "Formation energy: −0.624 eV per atom, from fcc Sr (space group Fm-3m) and H₂ molecules.", "Magnetism: no moments survive from a start with parallel spins.", "Band gap (vdW-DF-cx): 3.10 eV, indirect, from Γ to a point near k = (0.46, 0.36, 0). The least direct gap is 3.85 eV, at a point near k = (0, 0, 0.27). Here k is in the reciprocal axes of the conventional cell."]}, "run_times": {"this_calculation": ["VASP, vdW-DF-cx single point, 3 runs (12 atoms): from 38 s (45 k-points, spin-polarised, light settings) to 44 s (120 k-points) on 16 vCPUs (AMD EPYC), summing to 2.0 min.", "The learned potential PET-OMat, finite-difference Hessian to precondition DFT's relaxation, 2 runs (12 atoms): 8 s each on 4 vCPUs (Intel Xeon).", "VASP, vdW-DF-cx relaxation, 2 runs (12 atoms): 68 s (45 k-points, 3 steps) and 78 s (24 k-points, 4 steps) on 16 vCPUs.", "VASP, vdW-DF-cx single point with band energies (12 atoms, 54 k-points, bands at 119 k-points): 67 s on 16 vCPUs (AMD EPYC).", "Together these used 90 vCPU-minutes."]}}